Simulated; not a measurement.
{"formula": "Mg14ZnSb", "space_group": "P-6m2", "property": "relaxed structure and formation energy", "method": {"name": "r²SCAN", "program": "dft", "known_error": "On alloys and other crystals with few anions or none in our tests, it missed measured formation enthalpies by 0.05 eV per atom and volumes by 1.5% on average. Its competing phases and elements may have used any of our builds. Put on one zero, their energies agreed within 0.13 meV per atom in nine of ten, but about one magnetic run in fifty ended in another state."}, "notes": ["A learned potential took the relaxation's first steps, and DFT finished it. No distortion of lower symmetry was looked for, except any that an order of spins or orbitals brings, so the crystal may be unstable against one.", "The values with spin–orbit coupling rest on a further run, with no atom moved. All the others leave it out.", "The hull is built from a list of measured and predicted phases of these elements, in the same method. Most of those were relaxed by a learned potential and then loosely by DFT, which in a few left the potential's cell as it was.", "The states at the Fermi level are averaged over about 0.1 eV.", "A label such as Mg1 counts that element's sites, in the structure's order.", "The formation energy is relative to hcp Mg, hcp Zn and rhombohedral Sb.", "The relaxed crystal is itself among the listed phases, one from the Materials Project."], "caution": "Some of these results are doubtful; see the notes after them.", "structure": {"cell": {"a": 6.289, "c": 10.243}, "sites": [["Mg", "2g", 0, 0, 0.2507], ["Mg", "3j", 0.8344, 0.1656, 0], ["Mg", "3k", 0.8334, 0.1666, 0.5], ["Mg", "6n", 0.4995, 0.5005, 0.2435], ["Zn", "1c", "1/3", "2/3", 0], ["Sb", "1d", "1/3", "2/3", 0.5]], "relaxed_in": "r²SCAN", "before_relaxation": {"source": "a calculated one from the Alexandria database", "space_group": "P-6m2", "cell": {"a": 6.371, "c": 10.179}, "sites": [["Mg", "2g", 0, 0, 0.2531], ["Mg", "3j", 0.8343, 0.1657, 0], ["Mg", "3k", 0.8328, 0.1672, 0.5], ["Mg", "6n", 0.5, 0.5, 0.2455], ["Zn", "1c", "1/3", "2/3", 0], ["Sb", "1d", "1/3", "2/3", 0.5]]}}, "values": {"formation_energy_eV_per_atom": -0.028, "energy_above_hull_meV_per_atom": 68, "cohesive_energy_eV_per_atom": 1.78, "band_gap_eV": 0.0, "states_at_fermi_level_per_eV_per_atom": 0.34, "unenhanced_sommerfeld_coefficient_mJ_per_K2_per_mol_of_atoms": 0.8, "density_g_per_cm3": 2.5, "volume_Å3_per_atom": 21.93, "magnetic_order": "none", "formation_energy_with_spin_orbit_eV_per_atom": -0.028, "band_gap_with_spin_orbit_eV": 0.0, "states_at_fermi_level_with_spin_orbit_per_eV_per_atom": 0.34, "dimensions_of_bonding": 3, "is_polar": false, "nearest_neighbours_Å": {"Mg–Zn": 3.08, "Mg–Mg": 3.09, "Mg–Sb": 3.14}, "neighbours": {"Mg1": "12 Mg (3 at 3.13, 3 at 3.14 and 6 at 3.15 Å) [anticuboctahedron]", "Mg2": "10 Mg at 3.09 to 3.17 Å and 2 Zn at 3.14 Å [anticuboctahedron]", "Mg3": "10 Mg at 3.13 to 3.20 Å and 2 Sb at 3.14 Å [anticuboctahedron]", "Mg4": "1 Zn at 3.08 Å, 10 Mg at 3.09 to 3.20 Å and 1 Sb at 3.19 Å [anticuboctahedron]", "Zn": "12 Mg (6 at 3.08 and 6 at 3.14 Å) [anticuboctahedron]", "Sb": "12 Mg (6 at 3.14 and 6 at 3.19 Å) [anticuboctahedron]"}, "lowest_mixture_of_other_formulas": [{"formula": "Mg", "share_of_atoms": 0.75}, {"formula": "Mg3Sb2", "space_group": "Ia-3", "share_of_atoms": 0.156, "formation_energy_eV_per_atom": -0.517, "structure_is_from": "the Materials Project"}, {"formula": "MgZn2", "space_group": "P6_3/mmc", "share_of_atoms": 0.094, "formation_energy_eV_per_atom": -0.165, "structure_is_from": "the Materials Project"}], "energy_above_that_mixture_meV_per_atom": 68}, "notes_on_the_results": {"notes": ["The Mg₃Sb₂ in the mixture lies 21 meV per atom below its usual form, which is in space group P-3m1 (COD 1539534).", "Learned potentials relaxed some other structures of this formula and put them higher, and DFT didn't calculate them, so one may still be lower. The nearest is in space group Amm2, and is estimated to lie about 10 meV per atom higher.", "No moments survive from a start with parallel spins."]}, "run_times": {"relaxation_and_ground_state": ["The learned potential PET-MAD, first guess at the structure, which DFT may not use (16 atoms): 14 s on 4 vCPUs (AMD EPYC).", "r²SCAN single point, 3 runs (16 atoms): from 14 s (144 k-points, light settings) to 29 s (144 k-points, spin-polarised, light settings) on 4 vCPUs (AMD EPYC), summing to 72 s.", "r²SCAN single point (16 atoms, 847 k-points): 17 s on 16 vCPUs (AMD EPYC).", "r²SCAN relaxation, 2 runs (16 atoms, 4 steps): 15 s (144 k-points) and 26 s (847 k-points) on 16 vCPUs (AMD EPYC).", "r²SCAN single point with band energies (16 atoms, 196 k-points, bands at 88 k-points): 24 s on 16 vCPUs (AMD EPYC).", "r²SCAN single point with density of states (16 atoms, 75 k-points, 600-point k-mesh for the density of states): 10 s on 16 vCPUs (AMD EPYC).", "r²SCAN+SOC single point with density of states (16 atoms, 75 k-points, 600-point k-mesh for the density of states): 30 s on 16 vCPUs (AMD EPYC).", "Together these used 38 vCPU-minutes."]}}